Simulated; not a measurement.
{"formula": "BaI2", "space_group": "Pnma", "property": "relaxed structure and ground state", "method": {"name": "vdW-DF-cx", "program": "VASP 6.6.1", "in_general": "The crystal is relaxed with density functional theory in VASP, a plane-wave PAW code, using vdW-DF-cx, a nonlocal van der Waals functional, with spin. DFT starts from a learned potential's guess (PET-MAD or PET-OMat) where that lies near the starting structure, and from the starting structure too where the guess goes far. A few collinear magnetic orders are tried wherever a moment survives, and the relaxation keeps the starting symmetry unless such an order lowers it. All this is at 0 K, for perfectly ordered crystals, without zero-point energy, spin–orbit coupling or a Hubbard U. VASP gives the energies, forces and stresses, and our own optimiser moves the atoms and the cell, with the stress corrected for the finite cutoff.", "caveats": ["Spin–orbit coupling, which is left out, may narrow this gap. In our tests on 207 iodides, pooled over methods from PBE and r²SCAN to hybrids and G₀W₀, it took 0.2 eV off the gap in the median, and up to 0.5."]}, "structure": {"cell": {"a": 8.778, "b": 5.226, "c": 10.606}, "sites": [["Ba", "4c", 0.2489, 0.25, 0.1221], ["I", "4c", 0.0283, 0.25, 0.8306], ["I", "4c", 0.1441, 0.25, 0.4317]], "relaxed_in": "vdW-DF-cx", "starting_structure": "a measured one from the Crystallography Open Database", "before_relaxation": {"space_group": "Pnma", "cell": {"a": 8.922, "b": 5.304, "c": 10.695}, "sites": [["Ba", "4c", 0.2366, 0.25, 0.1215], ["I", "4c", 0.029, 0.25, 0.8387], ["I", "4c", 0.1393, 0.25, 0.4265]]}}, "values": {"volume_Å3_per_atom": 40.54, "density_g_per_cm3": 5.34, "formation_energy_eV_per_atom": -1.872, "band_gap_eV": 3.18, "least_direct_gap_eV": 3.18, "magnetic_order": "none"}, "measured": ["Measured at an unlisted temperature: a = 8.922 Å, b = 5.304 Å and c = 10.695 Å (Brackett et al., Journal of Physical Chemistry 67, 2132, 1963; COD 1527184). The relaxed volume is 3.9% smaller. In the measured cell, the relaxed fractional coordinates put every atom within 0.11 Å of its measured place."], "notes_on_the_results": {"notes": ["Relaxed BaI₂: space group Pnma, 12 atoms in the primitive cell, 40.54 Å³ per atom, 5.34 g/cm³", "Neighbours: Ba has 9 I at 3.41 to 3.94 Å. I1 has 5 Ba (2 at 3.61, 1 at 3.65 and 2 at 3.94 Å). I2 has 4 Ba (1 at 3.41, 2 at 3.43 and 1 at 3.52 Å).", "Formation energy: −1.872 eV per atom, from bcc Ba (space group Im-3m) and solid I₂ (space group Cmce).", "Magnetism: no moments survive from a start with parallel spins.", "Band gap (vdW-DF-cx): 3.18 eV, direct, at Γ. Spin–orbit coupling, which is left out, may narrow this gap. In our tests on 207 iodides, pooled over methods from PBE and r²SCAN to hybrids and G₀W₀, it took 0.2 eV off the gap in the median, and up to 0.5."]}, "run_times": {"this_calculation": ["VASP, vdW-DF-cx single point (12 atoms, 8 k-points, spin-polarised, light settings): 56 s on 16 vCPUs (AMD EPYC).", "The learned potential PET-OMat, finite-difference Hessian to precondition DFT's relaxation, 2 runs (12 atoms): 10 to 11 s each on 4 vCPUs (AMD EPYC).", "VASP, vdW-DF-cx relaxation, 2 runs (12 atoms): 3.2 min (54 k-points, 3 steps) and 5.5 min (8 k-points, 6 steps) on 16 vCPUs (AMD EPYC).", "VASP, vdW-DF-cx single point with band energies (12 atoms, 24 k-points, bands at 72 k-points): 4.5 min on 16 vCPUs (Intel Xeon).", "Together these used 3.8 vCPU-hours."]}}